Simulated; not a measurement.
{"formula": "La6Co2Au", "space_group": "Immm", "property": "relaxed structure and formation energy", "method": {"name": "r²SCAN", "program": "dft", "known_error": "On alloys and other crystals with few anions or none in our tests, it missed measured formation enthalpies by 0.05 eV per atom and volumes by 1.5% on average. Its competing phases and elements may have used any of our builds. Put on one zero, their energies agreed within 0.13 meV per atom in nine of ten, but about one magnetic run in fifty ended in another state."}, "notes": ["A learned potential took the relaxation's first steps, and DFT finished it. No distortion of lower symmetry was looked for, except any that an order of spins or orbitals brings, so the crystal may be unstable against one.", "The values with spin–orbit coupling rest on a further run, with no atom moved. All the others leave it out.", "The hull is built from a list of measured and predicted phases of these elements, in the same method. Most of those were relaxed by a learned potential and then loosely by DFT, which in a few left the potential's cell as it was.", "In our tests the cohesive energies of 22 transition metals missed by 0.4 eV per atom on average, and a compound carries its elements' errors in proportion.", "The states at the Fermi level are averaged over about 0.1 eV.", "A label such as La1 counts that element's sites, in the structure's order.", "The formation energy is relative to double hcp La, ferromagnetic fcc Co (lower in r²SCAN than its usual form) and fcc Au.", "Our list of phases has no other structure of this formula, so none was compared.", "r²SCAN puts the magnetic metals Cr, Fe and Co too low in energy beside many of their compounds, so one that has been made can seem unstable, most of all where that element is among its competing phases. In our tests, the formation energies of CoSb, Co₂P, Zr₂Co, HfCo₂, FeGe, FeSi and Cr₃Si lay about 0.1 to 0.2 eV per atom above measured ones, but those of Pt's alloys with Cr or Fe (CrPt₃, FePt, FePt₃ and Fe₃Pt) lay about as far below."], "values": {"formation_energy_eV_per_atom": -0.201, "energy_above_hull_meV_per_atom": 49, "cohesive_energy_eV_per_atom": 4.25, "band_gap_eV": 0.0, "states_at_fermi_level_per_eV_per_atom": 0.83, "unenhanced_sommerfeld_coefficient_mJ_per_K2_per_mol_of_atoms": 1.96, "density_g_per_cm3": 7.57, "volume_Å3_per_atom": 27.99, "magnetic_order": "none", "formation_energy_with_spin_orbit_eV_per_atom": -0.206, "band_gap_with_spin_orbit_eV": 0.0, "states_at_fermi_level_with_spin_orbit_per_eV_per_atom": 0.82, "dimensions_of_bonding": 3, "is_polar": false, "nearest_neighbours_Å": {"La–Co": 2.55, "La–Au": 3.03}, "neighbours": {"La1": "2 Co at 2.55 and 3.44 Å, 2 Au at 3.03 and 3.76 Å and 8 La at 3.56 to 3.80 Å", "La2": "3 Co (1 at 2.76 and 2 at 3.01 Å), 1 Au at 3.31 Å and 10 La at 3.45 to 3.95 Å", "La3": "3 Co (2 at 2.89 and 1 at 3.39 Å, the nearest two 60° apart), 2 Au at 3.40 and 3.83 Å and 10 La at 3.52 to 3.95 Å", "Co1": "8 La (2 at 2.55, 4 at 3.01 and 2 at 3.39 Å, the nearest two 114° apart) and 1 Co at 3.28 Å", "Co2": "8 La (2 at 2.76, 4 at 2.89 and 2 at 3.44 Å) and 1 Co at 2.91 Å", "Au1": "12 La (4 at 3.31, 4 at 3.76 and 4 at 3.83 Å) [icosahedron]", "Au2": "8 La (4 at 3.03 and 4 at 3.40 Å)"}, "shortest_distances_of_other_pairs_Å": {"Co–Au": 3.53}, "lowest_mixture_of_other_formulas": [{"formula": "La4Co", "space_group": "I4_1/amd", "share_of_atoms": 0.37, "formation_energy_eV_per_atom": -0.05, "structure_is_from": "Alexandria"}, {"formula": "La2Au", "space_group": "Pnma", "share_of_atoms": 0.333, "formation_energy_eV_per_atom": -0.632, "structure_is_from": "the Materials Project"}, {"formula": "LaCo", "space_group": "P6_3/mmc", "share_of_atoms": 0.296, "formation_energy_eV_per_atom": -0.07, "structure_is_from": "our own calculations"}], "energy_above_that_mixture_meV_per_atom": 49}, "structure": {"cell": {"a": 9.322, "b": 10.334, "c": 10.459}, "sites": [["La", "8l", 0, 0.2924, 0.2046], ["La", "8m", 0.1976, 0, 0.1651], ["La", "8n", 0.311, 0.3286, 0], ["Co", "4g", 0, 0.1585, 0], ["Co", "4i", 0, 0, 0.361], ["Au", "2b", 0, 0.5, 0.5], ["Au", "2d", 0.5, 0, 0.5]], "relaxed_in": "r²SCAN", "before_relaxation": {"source": "a calculated one from the Alexandria database", "space_group": "Immm", "cell": {"a": 9.381, "b": 10.265, "c": 10.502}, "sites": [["La", "8l", 0, 0.2949, 0.2109], ["La", "8m", 0.1959, 0, 0.1657], ["La", "8n", 0.3067, 0.3273, 0], ["Co", "4g", 0, 0.1565, 0], ["Co", "4i", 0, 0, 0.3618], ["Au", "2b", 0, 0.5, 0.5], ["Au", "2d", 0.5, 0, 0.5]]}}, "notes_on_the_results": {"notes": ["No lower state came from starting with parallel or opposed spins. The first, coarse run had moments, which died in the relaxation."]}, "run_times": {"relaxation_and_ground_state": ["The learned potential PET-OMat, first guess at the structure, which DFT may not use (18 atoms): 8 s on 4 vCPUs (AMD EPYC).", "r²SCAN single point, 2 runs (18 atoms): 26 s (96 k-points, light settings) and 51 s (3×3×3 k-mesh, spin-polarised) on 4 vCPUs (AMD EPYC).", "r²SCAN single point, 9 runs: from 22 s (18 atoms, 192 k-points) to 1.7 min (18 atoms, 96 k-points, spin-polarised, light settings) on 16 vCPUs, summing to 8.7 min.", "r²SCAN relaxation, 2 runs (18 atoms, 96 k-points, spin-polarised, 7 steps): 1.7 to 2.2 min each on 16 vCPUs (AMD EPYC).", "r²SCAN single point with band energies (18 atoms, 96 k-points, bands at 107 k-points): 47 s on 16 vCPUs (AMD EPYC).", "r²SCAN single point with density of states (18 atoms, 45 k-points, 360-point k-mesh for the density of states): 30 s on 16 vCPUs (AMD EPYC).", "r²SCAN+SOC single point with density of states (18 atoms, 45 k-points, 360-point k-mesh for the density of states): 2.1 min on 16 vCPUs (AMD EPYC).", "Together these used 4.4 vCPU-hours."]}}